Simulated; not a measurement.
{"formula": "Ga2SnGeS6", "space_group": "Fdd2", "property": "the band gap in LAK, TASK, mTASK or HLE17, semilocal stand-ins for a hybrid", "method": {"name": "a meta-GGA made for gaps, starting from the crystal as relaxed in r²SCAN+rVV10", "program": "VASP 6.6.1", "settings": {"functional": "HLE17"}, "run_in": "HLE17", "in_general": "Each meta-GGA is self-consistent on the ground state's structure and magnetic order, without spin–orbit coupling. Against measured gaps, our mean signed errors for s–p semiconductors and for insulators over 4.5 eV were: TASK +0.1 and −0.5 eV, mTASK +0.4 and +0.5, LAK −0.2 and −2.4, HLE17 −0.3 and −1.7, and r²SCAN −0.6 and −2.5. All were low for oxides with empty d shells, and TASK averaged −0.7 in oxides and fluorides. VASP gives the levels, and our own scripts find the band edges. Any check in GPAW calls Libxc through a wrapper of our own for LAK and HLE17, and makes some of its PAW files afresh.", "caveats": ["HLE17's authors scaled its exchange and correlation empirically, partly to match semiconductors' measured band gaps, and this crystal may have been among those used."]}, "values": {"band_gap_in_HLE17_in_eV": 1.56, "excess_of_the_least_direct_gap_over_the_band_gap_in_HLE17_in_eV": 0}, "structure": {"cell": {"a": 7.167, "b": 45.27, "c": 11.646}, "sites": [["Ga", "16b", 0.0075, 0.1844, 0], ["Ga", "16b", 0.0268, 0.1336, 0.2306], ["Sn", "16b", 0.04, 0.3256, 0.0976], ["Ge", "8a", 0, 0, 0.3129], ["Ge", "8a", 0, 0, 0.8022], ["S", "16b", -0.0021, 0.0397, 0.2031], ["S", "16b", 0.0135, 0.3695, 0.924], ["S", "16b", -0.0049, 0.1441, 0.8933], ["S", "16b", 0.0074, 0.2544, 0.1773], ["S", "16b", 0.0172, 0.0392, 0.6861], ["S", "16b", 0.0923, 0.1809, 0.1857]], "relaxed_in": "r²SCAN+rVV10", "starting_structure": "a calculated one from the Materials Project"}, "notes_on_the_results": {"notes": ["Band gap in HLE17, by VASP, on the structure that r²SCAN+rVV10 gave: 1.56 eV, direct, at Γ.", "Band gap in r²SCAN+rVV10 itself, by our DFT code in the ground state: 1.51 eV, direct, at Γ."]}, "run_times": {"this_calculation": ["VASP, HLE17 ground state and band-edge search (40 atoms, 15 k-points): 75 min on 16 vCPUs (AMD EPYC)."]}}